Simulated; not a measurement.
{"formula": "KInBr3", "space_group": "P-3", "property": "point defect", "of": {"defect": "interstitial H"}, "method": {"name": "r²SCAN+rVV10 supercell at one k-point, searched from several starting structures in PBEsol, corrected for its size, and set against HSE06's band edges", "program": "VASP 6.6.1, with our DFT code for the band edges and the permittivity, and pydefect 0.10.1 for the correction", "known_error": "Hydrogen's levels were 0.07 eV from measured ones on average in eight semiconductors, though in wide gaps it came out deep where a shallow state is also seen; formation energies were 0.5 eV off for Schottky and Frenkel pairs, nearly all in halides, and a like calculation of neutral oxygen vacancies was 0.8 eV off."}, "notes": ["Charges from +1 to −1 were calculated, in a supercell of 60 atoms whose images lie 13.7 Å apart. There, at one mean-value k-point, away from Γ, VASP relaxed 14 defect structures with PBEsol, and then, with r²SCAN+rVV10, the best at each charge that the defect held. A relaxation stops, often at its first step in the second functional, once it is predicted to gain under 4 meV more in the first or 8 meV in the second, and that gain is counted. One that runs out of steps may have up to 50 meV left. The size correction (after Kumagai and Oba) uses a static permittivity of 6.9 to 7.7 by axis.", "The remaining notes are on the crystal's structure and ground state.", "The gap of a halide in r²SCAN+rVV10 is typically 25 to 35% too narrow, by our tests."], "caution": "Some of these results are doubtful; see the notes after them.", "values": {"host_band_gap_eV": 3.32, "stable_charges": [1, 0, -1], "transition_levels": [{"charges": "+1/0", "above_valence_band_eV": 2.19, "below_conduction_band_eV": 1.13}, {"charges": "0/-1", "above_valence_band_eV": 2.27, "below_conduction_band_eV": 1.06}], "formation_energy_with_fermi_level_at_valence_band_top_eV": {"+1": -0.01, "0": 2.18, "-1": 4.45}, "formation_energy_with_fermi_level_in_mid_gap_eV": 1.65, "growth_for_these_energies": {"favours_the_defect": "most", "chemical_potentials_from_elements_at_0_K_eV": {"H": -0.71}, "in_equilibrium_with": ["H₂ gas at 1000 K and 1 bar"]}, "unpaired_electrons": {"+1": 0, "0": 1, "-1": 0}, "capture_of_a_carrier": {"charge_before": 0, "captures": "hole", "zero_phonon_line_eV": 2.19, "relaxation_energy_eV": 0.86, "mean_phonon_energy_meV": null, "huang_rhys_factor": null, "classical_barrier_to_nonradiative_capture_eV": null, "emission_peak_if_radiative_eV": 1.34, "emission_width_at_300_K_eV": 0.5}}, "structure": {"cell": {"a": 8.469, "c": 10.733}, "sites": [["K", "2c", 0, 0, 0.2379], ["K", "2d", "1/3", "2/3", 0.3714], ["In", "2d", "1/3", "2/3", 0.7428], ["In", "2d", "1/3", "2/3", 0.997], ["Br", "6g", 0.086, 0.3898, 0.1243], ["Br", "6g", 0.0956, 0.3811, 0.6193]], "relaxed_in": "r²SCAN+rVV10", "starting_structure": "a calculated one from the Materials Project"}, "ground_state": {"method": "r²SCAN+rVV10", "program": "our DFT code", "energy_above_hull_meV_per_atom": 0, "magnetic_order": "none"}, "notes_on_the_results": {"notes": ["Aligned by the mean electrostatic potential, HSE06's valence-band top lies 0.30 eV below r²SCAN+rVV10's, and its conduction-band bottom 0.24 eV above r²SCAN+rVV10's, whose gap is 2.79 eV with the supercell's settings. Unless it is said below, a deep level stays put while those edges move, so its depth changes by that edge's shift.", "At a charge of +1, it has 1 Br at 1.50 Å, and one In atom has moved 1.0 Å away from it. At a charge of 0, with one unpaired electron and 55% of the atoms' spin on two In, it has 2 In at 1.83 Å. At a charge of −1, it has 1 In at 1.77 Å, and one Br atom has moved 0.9 Å away from it.", "At a charge of 0 the defect can capture a hole from the valence-band top, which frees 2.19 eV. The atoms then rearrange, by 18.0 amu^½ Å in mass-weighted distance, and give 0.86 eV to phonons, so the emission peaks at 1.34 eV. Of that relaxation, 0.27 eV is the correction for the cell's size, mostly for the ions' polarisation beyond it. The motion and its forces are only those within the cell. An atom moves by 1.5 Å or more, so that distance is too long if a like site lies nearer. By the forces that set off that motion, the phonons' mean energy is 15 meV, and so the Huang–Rhys factor is 56. That makes the band 0.27 eV wide at half its height in the cold, and 0.50 eV at 300 K. The two states' parabolas cross 0.52 eV up, which is the classical barrier to capture without light. Any error in HSE06's gap passes into these energies. One pair of parabolas doesn't describe so long a move, so the phonons' energy, the Huang–Rhys factor and the barrier can't be trusted. The hole is taken from its band's edge, though by this method it first traps itself in this crystal, by 0.47 eV, which would lower the zero-phonon line by as much. In our tests in GaN, this method's emission peaks were 0.15 to 0.9 eV too low.", "H₂ is taken as no richer than at 1000 K and 1 bar, and all else is at 0 K. Steam and hydrogen's other gaseous compounds are counted only as solids at 0 K, so in a crystal that hydrogen reduces easily the true formation energy is higher. With the Fermi level less than 0.01 eV above the valence-band top its energy is below zero, so it would form until it had pushed the Fermi level back.", "The charge 0 is stable by only 0.04 eV, which is within this method's error, so it may not be stable at all. Only its likeliest places were calculated, so a lower one may have been missed. Only the nearest neighbours are listed, so longer bonds may be left out. HSE06 often makes so wide a gap too narrow, by a few tenths of an eV or, in the widest, by over 2 eV, so levels may lie further from one edge or both than is given, and one just inside the true gap may be missed. The edges' error also passes into the formation energies of charged states, and of those with a shallow or localised carrier."]}, "run_times": {"this_property": ["Our DFT code, r²SCAN single point (20 atoms, 18 k-points): 10 s on 4 vCPUs (AMD EPYC).", "Our DFT code, r²SCAN single point (20 atoms, 72 k-points): 9 s on 16 vCPUs (AMD EPYC).", "Our DFT code, r²SCAN single point with band energies, 2 runs (20 atoms, 18 k-points): 9 s (bands at 14 k-points) and 15 s (bands at 37 k-points) on 16 vCPUs (AMD EPYC).", "Our DFT code, r²SCAN single point with band energies (20 atoms, 18 k-points, bands at 7 k-points): 14 s on 4 vCPUs (AMD EPYC).", "Our DFT code, HSE06 single point (20 atoms, 18 k-points): 53 s on 32 vCPUs (AMD EPYC).", "Our DFT code, r²SCAN single point with band energies (20 atoms, 36 k-points, bands at 4 k-points): 13 s on 4 vCPUs (AMD EPYC).", "Our DFT code, r²SCAN DFPT Γ-point phonons, permittivity and Born charges with their ground state (20 atoms, 24 k-points, further k-points of its own for the field's response): 55 s on 16 vCPUs (AMD EPYC).", "pydefect, finite-size charge corrections, 16 runs: 2 to 3 s each on 4 vCPUs, summing to 36 s.", "Its runs, timed or not, include those on the perfect crystal, and any on an element, but not those behind its hull of competing phases."]}}